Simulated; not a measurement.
{"formula": "PaTa6Cl18", "space_group": "R-3", "property": "band gap and magnetic moments under pressure", "method": {"name": "r²SCAN+rVV10, from cells of slightly less and more volume with the shape and atoms relaxed, at 0 K", "program": "dft", "known_error": "In our tests of r²SCAN on nine mostly stiff crystals without moments, the gap's dE/d ln V was on average 1.0 eV from the measured one and its dE/dP 7 meV per GPa, though a soft crystal's error per GPa can be many times that, and those tests say nothing of a magnet's slopes."}, "notes": ["The slopes leave out spin–orbit coupling, which can change them.", "The remaining notes are on the crystal's structure and ground state.", "Few compounds of Pa have been made, so a missing competing phase is likelier than usual.", "A partly filled 5f shell has several states in r²SCAN, and a calculation can end in one that is up to 0.1 eV per atom above the lowest, with another gap and another ranking of the magnetic orders.", "r²SCAN puts the filled 5f levels of protactinium too high and the empty ones too low, so the real gap may be much wider than r²SCAN's, as it was by 1.5 to 2 eV in our tests of three dioxides.", "With spin–orbit coupling a gap in r²SCAN+rVV10 is usually too narrow, so it needn't be nearer the real one than the gap without.", "r²SCAN+rVV10 can choose the wrong magnetic order, or give one to a crystal that really has none."], "caution": "Some of these results are doubtful; see the notes after them.", "structure": {"cell": {"a": 9.293, "c": 25.458}, "sites": [["Pa", "3a", 0, 0, 0], ["Ta", "18f", 0.0394, 0.1935, 0.5457], ["Cl", "18f", 0.0323, 0.248, 0.9398], ["Cl", "18f", 0.056, 0.2486, 0.1673], ["Cl", "18f", 0.0472, 0.2319, 0.3901]], "relaxed_in": "r²SCAN+rVV10", "starting_structure": "a guess, made by putting other elements into another crystal's structure, and relaxing or resizing it with learned potentials"}, "values": {"gap_slope_with_pressure_meV_per_GPa": 14.5, "gap_slope_with_log_volume_eV": -0.29, "least_direct_gap_slope_with_log_volume_eV": -0.17, "log_moment_slope_with_log_volume": 0.01, "hydrostatic_bulk_modulus_GPa": 19.9}, "ground_state": {"method": "r²SCAN+rVV10", "program": "dft", "energy_above_hull_meV_per_atom": 0, "band_gap_eV": 0.83, "band_gap_with_spin_orbit_eV": 0.71, "magnetic_order": "ferromagnetic", "kind_of_order_is_decided_in_this_method": false}, "notes_on_the_results": {"notes": ["With 2% less and more volume (steps of 0.02 in ln V), and the shape and atoms relaxed, in the same magnetic order, the pressure changes by +0.43 and −0.37 GPa, which is a bulk modulus of 19.9 GPa. Each 1% of volume changes a by 0.39% and c by 0.22%.", "The r²SCAN+rVV10 gap changes by +6 meV when squeezed and by −6 meV when stretched, so dE/d ln V is −0.29 eV and dE/dP is 14.5 meV per GPa.", "The least direct gap changes by +3 meV when squeezed and by −3 meV when stretched, so its dE/d ln V is −0.17 eV and its dE/dP is 8.4 meV per GPa.", "The integral of the spin density's size, which is 0.05 μB per atom, changes by −0.02% when squeezed and by +0.02% when stretched, so d ln m/d ln V is 0.01. The net moment doesn't change.", "A slope of under 1 eV in the volume is within the method's error, so even its sign is unsure.", "The remaining notes are on the crystal's structure and ground state.", "The ground state's moments on protactinium are the spins alone, without the orbital moments that spin–orbit coupling brings. The real moments on protactinium, and their order, may be quite different, or they may vanish.", "The magnetic order is undecided, since the lowest states are too close to rank with confidence. The spins lie 9.3 Å or more apart and hardly couple, so they would be paramagnetic at all but the lowest temperatures."]}, "run_times": {"this_property": ["r²SCAN+rVV10 relaxation in a fixed cell, 7 runs (25 atoms, 4×4×4 k-mesh, spin-polarised): from 51 s (1 step) to 3.6 min (7 steps) on 16 vCPUs (AMD EPYC), summing to 13 min.", "r²SCAN+rVV10 single point with band energies, 3 runs (25 atoms, 4×4×4 k-mesh, spin-polarised): from 18 s (bands at 26 k-points) to 22 s (bands at 30 k-points) on 16 vCPUs (AMD EPYC), summing to 61 s.", "Together these used 3.8 vCPU-hours."]}}